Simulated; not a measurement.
{"formula": "MgAl3", "space_group": "P6_3/mmc", "property": "optical response and colour of a metal", "method": {"name": "r²SCAN", "program": "dft", "known_error": "In our tests on 21 metals, its reflectance near 633 nm missed the measured one by 4 percentage points in the median, but by 19 to 28 in copper, TiN and AuAl₂, and in an earlier test by 38 in VN."}, "notes": ["The spectrum is that of independent particles, without local fields or spin–orbit coupling. The free electrons' damping isn't calculated, but taken as 0.1 eV. The transitions between bands are smeared by 0.1 eV, and their lifetimes, which would smooth peaks and dips, are left out.", "A reflectance is a flat surface's at normal incidence, and the colour is that of its mirror reflection in daylight. They and ε are means over polarisations. The film is free-standing and has that mean ε, and the sunlight is AM1.5G. The sphere is far smaller than the wavelength, and a value for a range is a mean over photon energy.", "The lowest plasmon is taken as the first energy at which ε₁ rises through zero with an ε₂ under 2, or under 5 if that zero is sharp. The strongest peak of energy loss can lie far higher. Over 8 eV ε₁ often grazes zero, so the plasmon can be many eV wide, and another zero could have counted. Its energy hasn't been tested against measurement."], "values": {"unscreened_plasma_energy_of_free_electrons_eV": 8.77, "least_unscreened_plasma_energy_over_polarisations_eV": 8.48, "polarisation_of_plasmon_and_onset": "none, as they are those of the mean ε", "lowest_plasmon_eV": 14.71, "interband_onset_eV": null, "reflectance_percent": {"450 nm": 90, "550 nm": 90, "633 nm": 89, "650 nm": 89}, "permittivity_at_633_nm": {"ε1": -53, "ε2": 25}, "interband_ε2": {"0.5 eV": 170, "0.75 eV": 105, "1 eV": 103, "1.25 eV": 74, "1.5 eV": 59, "2 eV": 22, "3 eV": 5.6, "5 eV": 1.3}, "plasmonic_quality_−ε1/ε2_at_633_nm": 2.1, "colour_CIELAB": {"L*": 96, "a*": 0, "b*": 0, "C*": 0}, "sunlight_absorbed_by_an_opaque_piece_percent": 11, "daylight_through_a_10_nm_film_percent": 9, "width_of_hyperbolic_range_eV": 0.0, "absorption_of_a_small_sphere_in_water_um2_per_um3": {"400 to 700 nm": 2.9, "700 to 1350 nm": 1.0}, "mean_interband_ε2_from_800_to_2500_nm": 97}, "structure": {"cell": {"a": 5.817, "c": 4.723}, "sites": [["Mg", "2c", "1/3", "2/3", 0.25], ["Al", "6h", 0.8389, 0.6778, 0.25]], "relaxed_in": "r²SCAN", "starting_structure": "a calculated one from the Materials Project"}, "ground_state": {"method": "r²SCAN", "program": "dft", "energy_above_hull_meV_per_atom": 39, "magnetic_order": "none"}, "notes_on_the_results": {"notes": ["The free electrons' plasma energy is 8.77 eV (8.5 across c and 9.3 along c). With the transitions between bands, the lowest plasmon lies at 14.71 eV, where the mean ε₁ rises through zero and ε₂, with the free electrons' part, is 0.05.", "The mean ε₂ of the transitions between bands is already over 1 at 0.3 eV, the lowest energy that is looked at, so no onset is given. A clear window, in which it stays under 1 just above the plasmon, is looked for only where the plasmon lies under 5 eV.", "The absorption of a small sphere of it in water has no strong, clear peak between 0.5 and 5 eV, but rises to 35 μm² per μm³ by 5 eV. The sphere's plasmon needs ε₁ near −3.5 and a small ε₂.", "The remaining notes are on the crystal's structure and ground state.", "Another structure of this formula, one built by analogy with a form of MgGa₃, in space group Pm-3m, lies 21 meV per atom below the crystal."]}, "run_times": {"this_property": ["r²SCAN single point with independent-particle optics (8 atoms, 576 k-points, 64 bands, k·p interpolation between the k-points): 59 s on 4 vCPUs (Intel Xeon)."]}}